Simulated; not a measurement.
{"formula": "NbV6Mo3", "space_group": "P2_1/m", "property": "orbital make-up of the electronic states", "method": {"name": "r²SCAN, with Löwdin's projections of the states", "program": "our DFT code", "known_error": "In our tests on 61 crystals, our DFT code and VASP agreed within 0.05 eV on a centre and 1 point on a share nine times in ten, but another choice of orbitals often changes a share by 10 to 60% of itself, and typically moves a centre by 0.1 eV, or by 0.3 for an early metal's d and 0.7 for a metal's p."}, "notes": ["Our DFT code projects the states on free atoms' orbitals, made orthogonal by Löwdin's method, and our own script averages over energy, so counts and shares are approximate.", "A shell's centre is the mean energy of the middle 80% of its filled states, over all its element's atoms, and its marks are the means around their 10% and 90% points. Its count includes its share of the bonds, so a formally empty shell has one too.", "Energies are from the Fermi level, and states are counted down to −17 eV. A shell may have gaps between its marks, so its centre is a mean and needn't be a level. Weight in a distant band can pull a mark far out, and the centre too.", "Densities of states are of both spins, and are converged to about 5%, except beside narrow peaks and in dips. Those at the Fermi level are averaged over about 0.1 eV, so beside a steep edge they take in its tail.", "The rest of the states lies in shells that aren't named, such as most elements' outer s, or in no orbital, as between the atoms. Most metals' empty p shells aren't projected on, so their neighbours' counts and shares take in part of that weight.", "The remaining notes are on the crystal's structure and ground state.", "r²SCAN can give a metal moments that are too large, or that the real one lacks, and can choose the wrong order."], "values": {"filled_shells": {"Nb 4d": {"electrons_per_atom": 4.5, "centre_eV": -1.86, "lower_mark_eV": -3.5, "upper_mark_eV": -0.4}, "V 3d": {"electrons_per_atom": 3.9, "centre_eV": -1.5, "lower_mark_eV": -3.3, "upper_mark_eV": -0.3}, "Mo 4d": {"electrons_per_atom": 5.4, "centre_eV": -2.16, "lower_mark_eV": -3.7, "upper_mark_eV": -0.6}}, "states_at_the_fermi_level_per_eV_per_atom": 0.99, "mean_states_per_eV_per_atom_in_ranges_from_the_fermi_level": {"−1.5 to 0 eV": 1.43, "−0.3 to 0 eV": 1.26, "0 to 0.3 eV": 0.86, "0 to 1.5 eV": 0.68}, "shares_at_the_fermi_level_percent": {"V 3d": 62, "Mo 4d": 15, "Nb 4d": 8, "the rest": 16}, "states_at_the_fermi_level_per_eV_per_atom_of_its_element": {"Nb 4d": 0.76, "V 3d": 1.02, "Mo 4d": 0.49}}, "structure": {"cell": {"a": 7.512, "b": 4.305, "c": 9.259, "beta": 105.52}, "sites": [["Nb", "2e", 0.0512, 0.25, 0.3965], ["V", "2e", 0.1598, 0.25, 0.7087], ["V", "2e", 0.3521, 0.25, 0.2959], ["V", "2e", 0.5519, 0.25, 0.9029], ["V", "2e", 0.7392, 0.25, 0.4974], ["V", "2e", 0.8518, 0.25, 0.7988], ["V", "2e", 0.9476, 0.25, 0.0944], ["Mo", "2e", 0.2448, 0.25, 0.003], ["Mo", "2e", 0.4545, 0.25, 0.603], ["Mo", "2e", 0.6483, 0.25, 0.1968]], "relaxed_in": "r²SCAN", "starting_structure": "a calculated one from the Alexandria database"}, "ground_state": {"method": "r²SCAN", "program": "our DFT code", "energy_above_hull_meV_per_atom": 41, "magnetic_order": "ferromagnetic"}, "notes_on_the_results": {"notes": ["Within 1.5 eV of the Fermi level the density of states, per eV and atom and averaged over about 0.1 eV, is highest (1.75) at −0.55 eV. It stays above half of that from −2.38 to +0.13 eV, which reaches beyond those 1.5 eV. Within 1.5 eV of the Fermi level it is lowest (0.51) at +0.70 eV."]}, "run_times": {"this_property": ["Our DFT code, r²SCAN single point with density of states (20 atoms, 160 k-points, 1,080-point k-mesh for the density of states, spin-polarised): 5.7 min on 16 vCPUs (Intel Xeon)."]}}